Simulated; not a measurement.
{"formula": "LaAgTiO4", "space_group": "P4/nmm", "property": "Seebeck coefficient against doping and temperature", "of": {"carriers": "electrons"}, "method": {"name": "Boltzmann equation at a constant relaxation time, on r²SCAN's bands with spin–orbit coupling", "program": "The DFT code and BoltzTraP2 26.3.1", "known_error": "In our only tests with gaps over 1 eV in r²SCAN, on three oxides and TiCoSb, whose gaps reach 2.2 eV, it fell short of all 14 measured coefficients, typically by a third. Our checks add no k-points between the lines that a note describes, so a value can occasionally be off by several times what they show, above all where many bands cross near an edge, as in a supercell."}, "notes": ["Each mass is that of one parabolic band with as many electrons and the same conductivity or Seebeck coefficient.", "The values without an axis are for grains of all orientations side by side.", "While one sign of carrier conducts, the coefficient depends on how the relaxation time changes with energy, and not on its length. The second set of values has scattering in proportion to the density of states, which in doped crystals missed measurements by more, nearly always falling short, and sometimes had the wrong sign.", "The highest power factor is sought among the dopings of 10¹⁷ to 10²¹ per cm³ that give the coefficient the carriers' own sign, and leave the Fermi level within 0.5 eV of the gap.", "Doping only moves the Fermi level in the static crystal's bands, which is crude at 10²¹ per cm³. Phonon drag and polarons are left out, and whether the crystal can be so doped or so heated isn't calculated.", "The remaining notes are on the crystal's structure and ground state.", "r²SCAN puts Cu's and Ag's filled d levels too high, so such a compound's gap is typically 0.8 to 1.5 eV too narrow, and can close."], "caution": "Some of these results are doubtful; see the notes after them.", "structure": {"origin_choice": 2, "cell": {"a": 3.717, "c": 13.532}, "sites": [["Ag", "2c", 0.25, 0.25, 0.0759], ["La", "2c", 0.25, 0.25, 0.3923], ["Ti", "2c", 0.25, 0.25, 0.7739], ["O", "2c", 0.25, 0.25, 0.5692], ["O", "2c", 0.25, 0.25, 0.9046], ["O", "4f", 0.75, 0.25, 0.2649]], "relaxed_in": "r²SCAN", "starting_structure": "a measured one from the Crystallography Open Database"}, "values": {"net_doping_per_cm3": [1e+18, 1e+19, 1e+20, 1e+21], "seebeck_coefficient_microvolt_per_K": {"300 K": [-465, -271, -105, null], "600 K": [-551, -354, -166, null], "900 K": [-595, -397, -204, null]}, "seebeck_coefficient_with_scattering_by_density_of_states_microvolt_per_K": {"300 K": [-411, -220, -82, null], "600 K": [-515, -320, -147, null], "900 K": [-571, -374, -188, null]}, "seebeck_coefficient_by_axis_microvolt_per_K": {"a": {"300 K": [-473, -280, -112, null], "600 K": [-559, -362, -172, null], "900 K": [-602, -404, -208, null]}, "c": {"300 K": [-421, -224, -39, null], "600 K": [-479, -280, -82, null], "900 K": [-511, -312, -112, null]}}, "conductivity_over_relaxation_time_1e18_per_ohm_m_s": {"300 K": [0.035, 0.34, 3.1, null], "600 K": [0.032, 0.31, 3.0, null], "900 K": [0.03, 0.3, 2.9, null]}, "conductivity_over_relaxation_time_by_axis_1e18_per_ohm_m_s": {"a": {"300 K": [0.044, 0.44, 4.3, null], "600 K": [0.043, 0.43, 4.2, null], "900 K": [0.042, 0.42, 4.1, null]}, "c": {"300 K": [0.017, 0.16, 0.86, null], "600 K": [0.0095, 0.091, 0.6, null], "900 K": [0.0062, 0.06, 0.45, null]}}, "undoped_seebeck_coefficient_microvolt_per_K": {"900 K": -512}, "undoped_seebeck_coefficient_with_scattering_by_density_of_states_microvolt_per_K": {"900 K": -1039}, "undoped_seebeck_coefficient_by_axis_microvolt_per_K": {"a": {"900 K": -491}, "c": {"900 K": -868}}, "undoped_conductivity_over_relaxation_time_1e18_per_ohm_m_s": {"900 K": 7.4e-05}, "undoped_conductivity_over_relaxation_time_by_axis_1e18_per_ohm_m_s": {"a": {"900 K": 0.00011}, "c": {"900 K": 1.2e-05}}, "undoped_carriers_of_each_sign_per_cm3": {"900 K": 1900000000000000.0}, "fermi_level_above_the_conduction_band_bottom_eV": {"300 K": [-0.07, -0.01, 0.08, null], "600 K": [-0.21, -0.08, 0.06, null], "900 K": [-0.36, -0.18, 0.03, null]}, "conductivity_mass_in_electron_masses": {"300 K": [0.81, 0.82, 0.9, null], "600 K": [0.89, 0.9, 0.94, null], "900 K": [0.94, 0.94, 0.97, null]}, "seebeck_mass_in_electron_masses": {"300 K": [0.8, 0.81, 0.82, null], "600 K": [0.78, 0.78, 0.76, null], "900 K": [0.73, 0.73, 0.71, null]}, "highest_power_factor_over_relaxation_time_1e10_W_per_m_K2_s": {"300 K": 3.7, "600 K": 8.3, "900 K": 13}, "doping_at_that_power_factor_per_cm3": {"300 K": 6e+19, "600 K": 1e+20, "900 K": 2e+20}, "seebeck_coefficient_at_that_power_factor_microvolt_per_K": {"300 K": -142, "600 K": -160, "900 K": -164}, "gap_of_these_bands_eV": 1.9}, "ground_state": {"method": "r²SCAN", "program": "dft", "energy_above_hull_meV_per_atom": 83, "magnetic_order": "none"}, "notes_on_the_results": {"notes": ["The bands have a gap of 1.90 eV, against a gap of 1.93 eV without spin–orbit coupling. r²SCAN puts empty f bands too low and filled ones too high, so these results would be unreliable if the narrow f bands of La lay near a band edge, which this calculation doesn't tell.", "The sums count the calculated bands' states within 1.2 eV of the band edges, with BoltzTraP2's limit on the Fermi function's argument (fd._FD_XMAX) set to 60. For the second set, our script finds the mean squared velocity at each energy in bins of 0.005 meV, on up to eight randomly shifted k-meshes.", "BoltzTraP2 interpolated the bands from 423 k-points that symmetry leaves distinct, and misses further points near the edges by about 1 meV. The crystal's lattice planes lie up to 13.5 Å apart, so each k-point near a band edge was put on a line of 16 across the zone, at right angles to those planes. As a check, the sums were repeated with lines of half as many, and with a Fourier series that is smoother from one line to the next, each time with other random shifts. That changes the given tables of Seebeck coefficients and conductivities by 3% or less, with a coefficient's size taken as at least 86 μV/K and at most 500.", "The undoped values hang on the gap, and the coefficient above all on the assumption that electrons and holes have the same relaxation time. At 900 K they hold only for a perfect crystal, since a real one's defects can outnumber so few carriers. At 300 and 600 K so few carriers cross the gap that they aren't given.", "A null Seebeck coefficient at one doping is where the Fermi level would lie over 0.5 eV beyond the gap, which wasn't calculated."]}, "run_times": {"this_property": ["r²SCAN+SOC single point with band energies, 3 runs (14 atoms, 50 k-points): from 10 s (bands at 27 k-points) to 24 s (bands at 88 k-points) on 16 vCPUs (AMD EPYC), summing to 47 s.", "r²SCAN+SOC single point with band energies, 2 runs (14 atoms, 50 k-points, bands at 162 k-points): 26 to 73 s each on 16 vCPUs (Intel Xeon).", "BoltzTraP2, band interpolation and Boltzmann transport, 3 runs (14 atoms, 15 bands): from 18 s (231 irreducible k-points) to 31 s (423 irreducible k-points) on 4 vCPUs (AMD EPYC), summing to 69 s.", "Together these used 44 vCPU-minutes."]}}